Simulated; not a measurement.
{"formula": "SrMgSbF", "space_group": "P4/nmm", "property": "refractive index and optical absorption", "method": {"name": "r²SCAN by independent particles, moved to HSE06's gap, without excitons, local fields, phonons or spin–orbit coupling", "program": "dft", "known_error": "In our tests on 54 crystals with direct gaps over 1.2 eV, it missed the refractive index measured below the gap by 3% on average, while Abbe numbers were about a quarter too high, and absorption near the edge was often only half the measured."}, "notes": ["If p, d or f levels of Sb form a band edge, spin–orbit coupling mixes them, which can brighten a weak or forbidden transition, though not one that parity forbids, and can shrink the spread between polarisations.", "The onsets share the error of HSE06's gap. In our tests on 150 semiconductors to which it gave 1 to 4 eV, HSE06 missed the measured gap by 0.3 eV on average, and was up to about 1 eV too narrow in ionic ones.", "The remaining notes are on the crystal's structure and ground state.", "The gap in r²SCAN is typically 20 to 30% too narrow, by our tests.", "With spin–orbit coupling a gap in r²SCAN is usually too narrow, so it needn't be nearer the real one than the gap without."], "caution": "Some of these results are doubtful; see the notes after them.", "structure": {"origin_choice": 2, "cell": {"a": 4.467, "c": 9.442}, "sites": [["Sr", "2c", 0.25, 0.25, 0.3725], ["Mg", "2a", 0.75, 0.25, 0], ["Sb", "2c", 0.25, 0.25, 0.8121], ["F", "2b", 0.75, 0.25, 0.5]], "relaxed_in": "r²SCAN", "starting_structure": "a calculated one from the Alexandria database"}, "values": {"refractive_index_at_long_wavelengths": 2.64, "electronic_permittivity": 6.97, "refractive_index_at_589_nm": 2.96, "refractive_index_at_589_nm_by_polarisation": {"across c": 3.03, "along c": 2.82}, "birefringence_at_long_wavelengths": 0.111, "birefringence_at_589_nm": 0.206, "abbe_number": null, "onset_of_direct_absorption_at_1_per_μm_eV": 2.82, "onset_above_band_gap_eV": 1.14, "onset_of_direct_absorption_at_10_per_μm_eV": 3.14, "direct_absorption_at_589_nm_per_μm": 0.038, "efficiency_of_an_ideal_solar_cell_0.5_μm_thick_by_direct_absorption_percent": 6.1}, "ground_state": {"method": "r²SCAN", "program": "dft", "energy_above_hull_meV_per_atom": 24, "magnetic_order": "none"}, "notes_on_the_results": {"notes": ["Every transition is moved up by 0.15 eV, which makes the least direct gap 1.71 eV, as in HSE06. The band gap in HSE06 is 1.68 eV, and without phonons nothing is absorbed between the two.", "The transition across r²SCAN's least direct gap, at Γ, is forbidden or nearly so: its Kane energy 2|p|²/m is under 0.01 eV. The first transition at that point whose mean Kane energy is 1 eV or more lies 1.15 eV higher.", "Direct absorption that is under 1 per μm, but can still matter in a thick piece, begins at the least direct gap of 1.71 eV.", "Some polarisation reaches 1 per μm at 2.78 eV, and at 3.21 eV all of them do, a spread of 0.43 eV. By axis, it is first reached at 2.78 eV across c and 3.21 eV along c.", "Up to 9 eV, the mean ε₂, smoothed, has a peak of 21 at 4.5 eV.", "Light of 589 nm lies above the direct gap, so the index there is the real part of a complex one, which we haven't tested and which can change fast with the wavelength. The mean index rises by 0.3240 from 656 to 486 nm, for an Abbe number of 6.1, which doesn't count, since the crystal absorbs at or near those wavelengths.", "Sunlight (AM1.5G) offers 22.9 mA/cm² above the band gap of 1.68 eV, of which a film 500 nm thick on a mirror, with no reflection at its front, absorbs 4.9. With only the radiative loss of a perfect absorber with that gap, a film's efficiency would be 6.1%.", "Spin–orbit coupling, which is left out, narrows the least direct gap by 0.21 eV, and may move the onsets by as much. The absorption at 589 nm could then be much stronger."]}, "run_times": {"this_property": ["HSE06 single point with band energies (8 atoms, 75 k-points, bands at 7 k-points): 22 s on 16 vCPUs (AMD EPYC).", "r²SCAN single point with independent-particle optics, 2 runs (8 atoms, 100 k-points): 8 s (1 k-point for the optics, 25 empty bands) and 97 s (46 empty bands) on 4 vCPUs (AMD EPYC).", "Together these used 13 vCPU-minutes."]}}